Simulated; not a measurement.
{"material": "amorphous SiO₂/largely crystalline HfO₂ with an oxide layer of 75% Dy and 25% Ca", "family": "dipole layers between amorphous silica and largely crystalline hafnia", "design": {"dopant": "Ca", "codopant": "Dy", "share": 75}, "added_cations_1e14_per_cm2": {"Ca": 1.81, "Dy": 5.44}, "method": "Learned potentials made this structure. NEP89 quenched the two films, and PET-MAD relaxed them, and then, with every mass set to 25 u, melted the middle of the stack at 5000 K, held it at 3200 K for 4.5 ps, cooled it to 1400 K in 9 ps and then to 100 K, and relaxed it. r²SCAN in our DFT code at 500 eV (PAW, Γ point, dipole correction) then relaxed it for up to 12 steps, towards 0.12 eV/Å. Atoms tagged 0 stayed where the potentials put them, and those tagged 2 moved as one body. The undoped stacks' and crystalline oxides' values were calculated beforehand in our DFT code, with the same PAW files. A threshold shift is the vacuum step of a blank, which is the same stack with a layer of HfO₂, less this stack's. The learned potential is poor for open 4f shells, so it melted Y in place of Dy, and only the DFT relaxation tells the two apart. There Dy is trivalent, with its 4f electrons held in the core, so their levels are left out of the gap.", "check_against_measurements": "This method missed its check: for six elements, differences between mean shifts were 0.32 V off, where 0.25 was allowed and predicting no change gives 0.44. That supports a large change's direction, and not its size. The other quantities are unchecked. No measured shift was compared for Ca. Measured with Dy alone, in other stacks: about −0.25 V from a 1 nm cap, of which an unknown share reached the interface (Van Elshocht et al., Journal of Vacuum Science and Technology B 27, 209, 2009).", "limits": "There is no silicon channel, gate metal or fixed charge, and the layer was put at the interface by hand. The potentials have no explicit long-range electrostatics. PET-MAD's energies favour large dipoles more than r²SCAN's do, so it probably exaggerates differences between layers. The slab's free faces can set its gap. The melt's height is fixed by an assumed volume for each oxide, which the added thickness mostly repeats.", "note": "This is one small glass. Its step scatters from glass to glass by 0.6 to 1.2 V, depending on the layer, so only the mean of many is a prediction. A state's shares are as our DFT code divides it among the atoms, and another division would give other shares.", "caution": "Some of these results are doubtful; see the notes after them.", "zero_of_the_shifts": "The blank only adds HfO₂ to HfO₂, which should shift nothing, yet its vacuum step lies 0.26 ± 0.05 V from that of the stack with no layer, for an unknown cause. So the zero of these shifts is unsure by about that much, and those from the blank were mostly more negative than the measured ones.", "threshold_shift_of_all_cells_V": {"mean": -0.595, "standard_error": 0.078, "cells": 128, "mean_from_the_stack_with_no_layer": -0.33}, "r2SCAN": {"vacuum_step_hafnia_less_silica_eV": -1.472, "slab_gap_eV": 3.987, "highest_filled_state_shares": {"O": 0.96, "Si": 0.0, "Hf": 0.04, "Dy": 0.0, "Ca": 0.0}, "lowest_empty_state_shares": {"O": 0.5, "Si": 0.0, "Hf": 0.45, "Dy": 0.03, "Ca": 0.01}, "threshold_shift_V": -0.455, "largest_force_left_eV_per_angstrom": 0.079, "dopants": {"Ca": {"effective_coordination_number": 4.81, "oxygen_bond_angstrom": 2.359, "share_of_its_oxygens_on_Si": 0.36, "share_of_its_oxygens_on_Hf": 0.73}, "Dy": {"effective_coordination_number": 5.29, "oxygen_bond_angstrom": 2.274, "share_of_its_oxygens_on_Si": 0.48, "share_of_its_oxygens_on_Hf": 0.66}}, "Si_O_Si_bridges": 40, "oxygens_on_one_Si": 16, "O_O_bonds": 0}, "structure_from_the_learned_potentials": {"cell_angstrom": [10.5, 10.5, 29.0], "elements": "O O O O Si O O Si Si Si O O Si O O O O Si Si O O O O O Si Si O Si O O O O O Si Si Si O Si Si Si Si O O O O O O Si O O O O O O O O O O Si Si Si O O Si O O Si O O O Si O O O O O Hf O O Hf O O O O Hf O O O O O O O Hf O Hf O Hf O O Hf O O Hf Hf Hf Hf O Hf Hf O O Hf O O Hf O O O O O O Hf Hf O Hf O O O O O Hf Hf Hf O O Hf O Hf O O Hf O O O Dy Dy O O Dy Ca O O Dy O O Ca O O O Dy O Dy O", "tags": "1011010000011000100100010110010101111111100011011001010111101110100100012111122221221221111122111222111211122112121221212111211212122222122112221111111111111111111", "positions_angstrom": [[0.394, 5.117, 10.293], [8.428, 9.501, 7.329], [1.27, 2.702, 9.486], [7.647, 6.606, 14.938], [6.46, 1.243, 5.853], [3.761, 9.889, 11.891], [7.334, 5.438, 5.57], [0.918, 10.482, 6.367], [5.293, 10.36, 8.098], [8.407, 6.592, 6.028], [3.147, 2.494, 5.936], [7.552, 1.385, 10.44], [6.539, 8.036, 10.923], [2.041, 4.934, 5.906], [6.105, 4.55, 7.82], [6.341, 0.931, 7.445], [5.136, 10.455, 9.677], [0.314, 2.493, 8.18], [7.405, 8.448, 8.025], [1.844, 9.962, 10.063], [0.814, 1.424, 7.09], [8.409, 8.034, 5.198], [5.873, 8.886, 7.636], [4.571, 5.127, 10.095], [0.693, 5.272, 6.774], [5.147, 10.408, 11.285], [5.308, 1.475, 11.808], [3.574, 0.929, 5.981], [9.287, 2.164, 8.573], [5.368, 2.75, 9.555], [3.861, 0.274, 7.457], [1.702, 0.691, 12.595], [2.281, 0.068, 5.469], [0.551, 9.437, 9.216], [3.583, 6.086, 13.962], [9.248, 6.299, 14.719], [6.824, 3.728, 11.553], [1.02, 6.48, 9.579], [9.099, 1.43, 10.0], [9.37, 0.871, 15.57], [2.141, 9.907, 11.67], [7.872, 6.982, 7.52], [10.147, 10.115, 5.419], [5.003, 0.852, 5.183], [6.331, 9.436, 11.769], [9.863, 10.488, 9.78], [0.218, 3.897, 7.439], [6.32, 2.422, 10.844], [1.42, 3.515, 12.154], [9.927, 5.966, 6.003], [1.153, 6.205, 8.002], [0.193, 7.897, 9.654], [7.592, 0.254, 5.193], [2.497, 6.754, 10.172], [3.555, 4.084, 7.947], [9.584, 0.396, 14.067], [3.553, 4.478, 14.188], [7.648, 9.63, 18.206], [0.653, 3.552, 10.746], [6.264, 4.364, 6.188], [3.965, 6.476, 10.756], [9.798, 2.564, 11.051], [9.257, 5.378, 13.389], [4.898, 4.13, 8.86], [9.76, 5.368, 15.956], [6.743, 2.852, 5.738], [3.355, 4.049, 6.321], [5.009, 7.653, 10.409], [0.94, 9.397, 7.571], [4.732, 4.597, 5.633], [8.635, 9.6, 5.72], [7.459, 8.43, 9.634], [4.58, 9.534, 22.002], [8.313, 3.228, 17.691], [2.476, 9.965, 15.538], [5.484, 1.753, 16.14], [10.392, 3.8, 17.054], [7.349, 0.788, 23.761], [2.051, 9.532, 21.795], [0.809, 2.534, 23.384], [7.348, 7.79, 23.773], [5.555, 8.845, 16.257], [7.348, 4.283, 23.767], [4.905, 4.288, 23.81], [6.156, 0.085, 17.172], [4.905, 7.782, 23.812], [4.584, 2.536, 21.996], [0.678, 2.296, 18.122], [8.693, 0.979, 20.087], [1.583, 10.215, 18.568], [3.363, 4.209, 20.092], [10.402, 0.087, 16.568], [6.054, 2.535, 23.39], [9.827, 9.534, 22.004], [4.433, 2.44, 19.567], [6.129, 1.521, 18.825], [7.677, 2.719, 19.561], [4.906, 0.787, 23.812], [7.3, 6.043, 21.812], [6.052, 9.534, 23.393], [10.19, 7.606, 14.952], [3.469, 7.539, 20.164], [1.84, 1.068, 16.986], [0.803, 6.035, 23.386], [7.144, 2.878, 15.951], [6.724, 9.018, 19.861], [0.057, 5.182, 18.573], [3.465, 7.784, 22.281], [6.048, 6.035, 23.393], [3.394, 2.178, 17.901], [1.446, 8.65, 12.365], [8.712, 7.786, 22.295], [5.043, 9.632, 18.733], [7.298, 9.536, 21.808], [6.242, 6.452, 16.401], [4.582, 6.036, 21.993], [10.161, 4.288, 23.815], [2.377, 2.195, 15.356], [2.102, 7.788, 23.759], [8.763, 4.34, 20.189], [9.828, 6.038, 22.0], [8.96, 6.301, 19.158], [3.642, 8.398, 15.817], [3.589, 0.736, 20.227], [3.468, 4.286, 22.278], [2.821, 8.074, 17.528], [7.554, 3.212, 14.127], [2.055, 2.537, 21.795], [4.579, 5.872, 17.646], [2.102, 4.282, 23.752], [4.759, 5.815, 19.596], [3.47, 0.785, 22.279], [8.716, 4.287, 22.293], [10.162, 0.786, 23.813], [9.831, 2.538, 22.001], [0.807, 9.532, 23.385], [8.601, 8.063, 20.189], [8.719, 0.786, 22.29], [2.102, 0.782, 23.749], [7.844, 0.797, 16.128], [3.168, 9.317, 19.361], [2.052, 6.041, 21.8], [10.159, 7.783, 23.817], [7.304, 2.54, 21.806], [7.029, 5.214, 13.082], [2.882, 2.383, 13.256], [9.755, 2.47, 15.584], [3.821, 6.307, 12.377], [0.674, 9.397, 14.154], [0.977, 3.631, 20.039], [1.752, 4.626, 16.709], [2.447, 6.996, 14.783], [3.738, 3.822, 16.349], [4.848, 6.778, 14.771], [10.183, 7.727, 18.239], [9.612, 3.037, 13.333], [7.62, 6.272, 17.782], [5.889, 3.988, 19.633], [7.113, 6.878, 11.81], [9.837, 9.803, 18.784], [5.974, 4.518, 15.971], [0.995, 6.709, 16.841], [6.104, 7.233, 19.769]]}, "structure_after_r2SCAN": {"cell_angstrom": [10.5, 10.5, 29.0], "elements": "O O O O Si O O Si Si Si O O Si O O O O Si Si O O O O O Si Si O Si O O O O O Si Si Si O Si Si Si Si O O O O O O Si O O O O O O O O O O Si Si Si O O Si O O Si O O O Si O O O O O Hf O O Hf O O O O Hf O O O O O O O Hf O Hf O Hf O O Hf O O Hf Hf Hf Hf O Hf Hf O O Hf O O Hf O O O O O O Hf Hf O Hf O O O O O Hf Hf Hf O O Hf O Hf O O Hf O O O Dy Dy O O Dy Ca O O Dy O O Ca O O O Dy O Dy O", "tags": "1011010000011000100100010110010101111111100011011001010111101110100100012111122221221221111122111222111211122112121221212111211212122222122112221111111111111111111", "positions_angstrom": [[0.488, 5.055, 10.318], [8.428, 9.501, 7.329], [1.32, 2.656, 9.445], [8.011, 6.14, 14.993], [6.46, 1.243, 5.853], [3.75, 10.342, 11.918], [7.334, 5.438, 5.57], [0.918, 10.482, 6.367], [5.293, 10.36, 8.098], [8.407, 6.592, 6.028], [3.147, 2.494, 5.936], [7.599, 1.361, 10.4], [6.535, 8.04, 10.98], [2.041, 4.934, 5.906], [6.105, 4.55, 7.82], [6.341, 0.931, 7.445], [5.159, 10.458, 9.683], [0.314, 2.493, 8.18], [7.405, 8.448, 8.025], [1.889, 9.884, 10.062], [0.814, 1.424, 7.09], [8.409, 8.034, 5.198], [5.873, 8.886, 7.636], [4.661, 5.155, 10.052], [0.693, 5.272, 6.774], [5.23, 10.51, 11.281], [5.475, 1.555, 11.809], [3.574, 0.929, 5.981], [9.287, 2.164, 8.573], [5.367, 2.734, 9.535], [3.861, 0.274, 7.457], [1.486, 0.446, 12.617], [2.281, 0.068, 5.469], [0.581, 9.395, 9.212], [3.886, 5.526, 13.886], [9.58, 5.828, 14.64], [6.958, 3.799, 11.364], [1.065, 6.434, 9.59], [9.153, 1.403, 9.991], [9.632, 0.212, 15.418], [2.185, 9.827, 11.659], [7.872, 6.982, 7.52], [10.147, 10.115, 5.419], [5.003, 0.852, 5.183], [6.305, 9.454, 11.816], [9.907, 10.457, 9.763], [0.218, 3.897, 7.439], [6.418, 2.464, 10.764], [1.602, 3.305, 12.089], [9.927, 5.966, 6.003], [1.153, 6.205, 8.002], [0.236, 7.859, 9.689], [7.592, 0.254, 5.193], [2.55, 6.691, 10.154], [3.555, 4.084, 7.947], [9.724, -0.479, 14.006], [3.857, 3.917, 14.033], [7.968, 9.007, 18.035], [0.755, 3.482, 10.739], [6.264, 4.364, 6.188], [3.992, 6.415, 10.788], [9.881, 2.512, 11.04], [9.48, 5.185, 13.163], [4.898, 4.13, 8.86], [10.167, 4.65, 15.611], [6.743, 2.852, 5.738], [3.355, 4.049, 6.321], [4.971, 7.675, 10.563], [0.94, 9.397, 7.571], [4.732, 4.597, 5.633], [8.635, 9.6, 5.72], [7.414, 8.419, 9.647], [4.888, 8.879, 21.857], [8.642, 2.617, 17.523], [2.847, 9.368, 15.47], [5.808, 1.207, 15.988], [10.711, 3.15, 16.861], [7.657, 0.133, 23.617], [2.359, 8.878, 21.651], [1.117, 1.88, 23.239], [7.656, 7.136, 23.629], [5.887, 8.21, 16.178], [7.656, 3.628, 23.623], [5.213, 3.634, 23.666], [6.471, -0.49, 17.029], [5.213, 7.128, 23.668], [4.892, 1.882, 21.852], [0.982, 1.673, 17.949], [9.001, 0.326, 19.934], [1.911, 9.608, 18.435], [3.684, 3.564, 19.958], [10.732, -0.498, 16.418], [6.362, 1.88, 23.246], [10.135, 8.879, 21.86], [4.76, 1.802, 19.443], [6.451, 0.881, 18.698], [8.008, 2.09, 19.386], [5.215, 0.132, 23.668], [7.608, 5.388, 21.668], [6.36, 8.879, 23.249], [10.587, 7.042, 15.003], [3.784, 6.894, 20.031], [2.192, 0.459, 16.85], [1.111, 5.38, 23.242], [7.476, 2.335, 15.748], [7.061, 8.399, 19.694], [0.374, 4.522, 18.371], [3.774, 7.13, 22.137], [6.356, 5.381, 23.249], [3.725, 1.551, 17.772], [1.948, 8.401, 12.318], [9.021, 7.132, 22.15], [5.355, 9.019, 18.61], [7.606, 8.881, 21.664], [6.57, 5.872, 16.4], [4.891, 5.382, 21.849], [10.469, 3.634, 23.67], [2.702, 1.599, 15.211], [2.41, 7.133, 23.615], [9.123, 3.675, 20.048], [10.137, 5.384, 21.856], [9.329, 5.653, 19.076], [3.984, 7.789, 15.739], [3.904, 0.108, 20.09], [3.777, 3.631, 22.134], [3.14, 7.474, 17.435], [7.828, 2.95, 13.974], [2.363, 1.882, 21.651], [4.857, 5.302, 17.545], [2.41, 3.627, 23.608], [5.068, 5.193, 19.484], [3.778, 0.13, 22.134], [9.024, 3.632, 22.149], [10.47, 0.132, 23.668], [10.139, 1.884, 21.856], [1.115, 8.878, 23.241], [8.914, 7.434, 20.047], [9.027, 0.131, 22.146], [2.41, 0.128, 23.605], [8.131, 0.226, 16.027], [3.483, 8.684, 19.234], [2.36, 5.386, 21.655], [10.468, 7.128, 23.673], [7.612, 1.886, 21.662], [7.255, 5.117, 12.989], [3.046, 1.93, 13.06], [10.01, 1.818, 15.363], [3.887, 5.991, 12.352], [0.993, 8.835, 14.149], [1.317, 2.968, 19.85], [2.103, 3.961, 16.584], [2.79, 6.383, 14.792], [4.101, 3.169, 16.188], [5.242, 6.133, 14.612], [10.558, 7.067, 18.168], [9.931, 2.886, 13.332], [8.008, 5.595, 17.703], [6.218, 3.355, 19.488], [7.151, 6.91, 11.879], [10.167, 9.164, 18.606], [6.31, 3.943, 15.986], [1.378, 6.041, 16.759], [6.414, 6.618, 19.593]]}, "notes_on_the_results": {"known_limit": "Where our DFT code holds a lanthanide's 4f shell in the core, it uses pslibrary's PAW files with an added f projector. That projector was set by agreement with VASP, so a repeat in VASP isn't wholly independent. "}, "run_times": ["melt and quench of 2 cells with the learned potential PET-MAD, 64 runs (163 atoms): 2,611 to 8,496 s each on 4 vCPUs (AMD EPYC, Intel Xeon).", "r²SCAN relaxation in our DFT code, 128 runs (163 atoms): 133 to 1,072 s each on 16 vCPUs (AMD EPYC, Intel Xeon).", "HSE06 single point in our DFT code, 4 runs (163 atoms): 507 to 1,267 s each on 16 vCPUs (AMD EPYC, Intel Xeon)."]}